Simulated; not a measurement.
{"formula": "Ga3AlO6", "space_group": "P-1", "property": "point defect", "of": {"defect": "Cl on O's site", "site": ["O", "2i", 0.2335, 0.3286, 0.3884]}, "method": {"name": "HSE06 supercell at one k-point, with the atoms held where r²SCAN left them after a search in PBEsol, and corrected for its size", "program": "VASP 6.6.1, with our DFT code for the band gap and the permittivities, and pydefect 0.10.1 for the correction", "known_error": "Twenty donors' levels were 0.13 eV from measured ones on average, but the eight deeper than 0.1 eV were 0.3 off and the worst 1.2."}, "notes": ["Charges from +1 to −1 were calculated, in a supercell of 100 atoms whose images lie 10.4 Å apart. There, at one mean-value k-point, away from Γ, VASP relaxed ten defect structures with PBEsol, and then, with r²SCAN, the best at each charge that the defect held. A relaxation stops, often at its first step in the second functional, once it is predicted to gain under 4 meV more in the first or 8 meV in the second, and that gain is counted. One that runs out of steps may have up to 50 meV left. The size correction (after Kumagai and Oba) uses a static permittivity of 9.2 to 11.9 by axis. Of three sites it is on the one that is lowest at a charge of +1, by 0.72 and 0.75 eV in PBEsol. Its other charges were started only there, and on another site its levels may differ. Of the six sites that O has, only three were calculated.", "Only the nearest neighbours are listed, so longer bonds may be left out.", "The remaining notes are on the crystal's structure and ground state.", "The gap in r²SCAN is typically 20 to 30% too narrow, by our tests."], "caution": "Some of these results are doubtful; see the notes after them.", "structure": {"cell": {"a": 6.001, "b": 6.244, "c": 6.498, "alpha": 71.31, "beta": 62.51, "gamma": 76.06}, "sites": [["Ga", "2i", 0.0764, 0.3186, 0.1892], ["Ga", "2i", 0.1054, 0.1787, 0.7049], ["Ga", "2i", 0.401, 0.8149, 0.2957], ["Al", "2i", 0.4206, 0.6808, 0.8207], ["O", "2i", 0.0618, 0.6551, 0.0613], ["O", "2i", 0.1294, 0.9929, 0.248], ["O", "2i", 0.2335, 0.3286, 0.3884], ["O", "2i", 0.2851, 0.6709, 0.6145], ["O", "2i", 0.3706, 0.998, 0.7633], ["O", "2i", 0.4497, 0.352, 0.9365]], "relaxed_in": "r²SCAN", "starting_structure": "an ordered model of a disordered alloy, made by putting other elements into a structure from the Materials Project or the Crystallography Open Database and relaxing it with the learned potential PET-OMat"}, "values": {"host_band_gap_eV": 4.63, "stable_charges": [1, 0], "transition_levels": [{"charges": "+1/0", "above_valence_band_eV": 4.59, "below_conduction_band_eV": 0.04, "kind": "shallow donor"}]}, "ground_state": {"method": "r²SCAN", "program": "our DFT code", "energy_above_hull_meV_per_atom": 3, "magnetic_order": "none"}, "notes_on_the_results": {"notes": ["VASP then ran HSE06 on two of the defect's structures and on the perfect cell, with the atoms held. Those are the states that were stable in r²SCAN or might become so, and the hybrid hasn't tested any other charge. The valence-band top is the perfect cell's highest level, moved by r²SCAN's step from its k-point to the true top, and the gap of 4.6 eV is HSE06's by our DFT code.", "As the Fermi level rises through the gap, the defect's charge goes from +1 to 0. (+1/0) is shallow: no deeper state of its electron was found, and a hydrogen-like model with a calculated band mass of 0.31 free-electron masses binds it by roughly 0.039 eV. No negative state was found to be stable in the gap.", "Counting from the valence-band top, the study from r²SCAN's energies, in the same gap, has (+1/0) shallow, about 0.039 eV from the conduction-band bottom by a hydrogen-like model.", "At a charge of +1, it has 2 Ga at 2.32 to 2.37 Å, 1 Al at 2.36 Å and 1 O at 2.80 Å, where O had 2 Ga at 1.83 to 1.94 Å, 1 Al at 1.88 Å and 1 O at 2.73 Å, and lies 0.4 Å off the site.", "In HSE06 some of the charge is in a band at a charge of 0, so that state is left out.", "At a charge of −1 the extra electrons spread widely from each of the search's usual starting structures that settled in PBEsol, whose conduction band lies too low. So four distorted starting structures were relaxed again at a k-point where that band lies 1.01 eV higher. None gave a settled structure with those electrons localised in the gap. A DX centre isn't ruled out.", "These further numbers aren't settled. A state at a charge of 0 isn't counted, since some of the charge is in a band. If it is counted, then by HSE06's own states, at +1 and 0, (+1/0) lies 0.43 eV inside the conduction band. The energy of so spread an electron depends on the cell. At its one k-point, the perfect crystal's lowest empty level lies 0.68 eV above the conduction-band bottom, and the electron gains up to 0.13 eV by exchange with itself.", "A shallow level's depth isn't the hybrid's own, since the model takes its mass and permittivity from the study in r²SCAN. HSE06 often makes so wide a gap too narrow, by a few tenths of an eV or, in the widest, by over 2 eV, so levels may lie further from one edge or both than is given, and one just inside the true gap may be missed."]}, "run_times": {"this_property": ["Our DFT code, r²SCAN single point (20 atoms, 48 k-points): 13 s on 4 vCPUs (AMD EPYC).", "Our DFT code, HSE06 single point with band energies (20 atoms, 3×3×3 k-mesh, bands at 2 k-points): 47 s on 16 vCPUs (AMD EPYC).", "Our DFT code, r²SCAN single point with band energies (20 atoms, 100 k-points, bands at 4 k-points): 10 s on 16 vCPUs (AMD EPYC).", "Our DFT code, r²SCAN DFPT Γ-point phonons, permittivity and Born charges with their ground state (20 atoms, 48 k-points, further k-points of its own for the field's response): 53 s on 16 vCPUs (AMD EPYC).", "pydefect, finite-size charge corrections, 13 runs: 2 to 5 s each on 4 vCPUs, summing to 34 s.", "Its runs, timed or not, include those on the perfect crystal, and the semilocal search for the defect's structures."]}}